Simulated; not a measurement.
{"formula": "Cu2HfSeS2", "space_group": "C2/m", "property": "relaxed structure and formation energy", "method": {"name": "r²SCAN", "program": "dft", "known_error": "On compounds other than oxides and halides in our tests, it missed measured formation enthalpies by 0.06 eV per atom and volumes by 1.6% on average. Its competing phases and elements may have used any of our builds. Put on one zero, their energies agreed within 0.13 meV per atom in nine of ten, but about one magnetic run in fifty ended in another state."}, "notes": ["A learned potential took the relaxation's first steps, and DFT finished it. No distortion of lower symmetry was looked for, except any that an order of spins or orbitals brings, so the crystal may be unstable against one.", "The values with spin–orbit coupling rest on a further run, with no atom moved. All the others leave it out.", "The hull is built from a list of measured and predicted phases of these elements, in the same method. Most of those were relaxed by a learned potential and then loosely by DFT, which in a few left the potential's cell as it was.", "In our tests the cohesive energies of 22 transition metals missed by 0.4 eV per atom on average, and a compound carries its elements' errors in proportion.", "A label such as Cu1 counts that element's sites, in the structure's order.", "Our list of phases has no other structure of this formula, so none was compared.", "r²SCAN puts Cu's and Ag's filled d levels too high, so such a compound's gap is typically 0.6 to 1.1 eV too narrow, and can close."], "values": {"formation_energy_eV_per_atom": -0.964, "energy_above_hull_meV_per_atom": 18, "cohesive_energy_eV_per_atom": 4.73, "band_gap_eV": 0.92, "gap_is_direct": false, "least_direct_gap_eV": 1.07, "density_g_per_cm3": 6.25, "volume_Å3_per_atom": 19.86, "magnetic_order": "none", "formation_energy_with_spin_orbit_eV_per_atom": -0.962, "band_gap_with_spin_orbit_eV": 0.9, "least_direct_gap_with_spin_orbit_eV": 1.06, "dimensions_of_bonding": 3, "is_polar": false, "nearest_neighbours_Å": {"Cu–S": 2.28, "Cu–Se": 2.38, "Hf–S": 2.42}, "neighbours": {"Cu1": "4 S (2 at 2.29, 1 at 2.34 and 1 at 2.40 Å), 1 Cu at 2.64 Å and 2 Hf at 2.90 Å [CuS₄ tetrahedron]", "Cu2": "1 S at 2.28 Å, 3 Se (1 at 2.38 and 2 at 2.62 Å), 2 Cu at 2.56 Å and 1 Hf at 2.81 Å [CuSSe₃ tetrahedron, uneven bonds, angles 92 to 122°]", "Hf": "3 S (1 at 2.42 and 2 at 2.49 Å), 3 Cu (1 at 2.81 and 2 at 2.90 Å), 3 Se (2 at 2.83 and 1 at 2.86 Å) and 2 Hf at 3.78 Å [HfS₃Se₃ octahedron, angles 76 to 102°]", "Se": "3 Cu (1 at 2.38 and 2 at 2.62 Å) and 3 Hf (2 at 2.83 and 1 at 2.86 Å)", "S1": "2 Cu at 2.34 and 2.40 Å and 2 Hf at 2.49 Å", "S2": "3 Cu (1 at 2.28 and 2 at 2.29 Å) and 1 Hf at 2.42 Å"}, "lowest_mixture_of_other_formulas": [{"formula": "HfS2", "space_group": "P-3m1", "share_of_atoms": 0.5, "formation_energy_eV_per_atom": -1.804, "structure_is_from": "the Materials Project"}, {"formula": "Cu3Se2", "space_group": "P-42_1m", "share_of_atoms": 0.417, "formation_energy_eV_per_atom": -0.191, "structure_is_from": "the Materials Project"}, {"formula": "Cu", "share_of_atoms": 0.083}], "energy_above_that_mixture_meV_per_atom": 18}, "structure": {"cell": {"a": 18.718, "b": 3.78, "c": 6.798, "beta": 97.67}, "sites": [["Cu", "4i", 0.0428, 0, 0.1708], ["Cu", "4i", 0.294, 0, 0.5576], ["Hf", "4i", 0.3556, 0, 0.9584], ["Se", "4i", 0.2466, 0, 0.215], ["S", "4i", 0.0828, 0, 0.8499], ["S", "4i", 0.4147, 0, 0.6624]], "relaxed_in": "r²SCAN", "before_relaxation": {"source": "a calculated one from the Open Quantum Materials Database", "space_group": "C2/m", "cell": {"a": 18.629, "b": 3.776, "c": 6.809, "beta": 96.44}, "sites": [["Cu", "4i", 0.0407, 0, 0.1736], ["Cu", "4i", 0.2974, 0, 0.5505], ["Hf", "4i", 0.3556, 0, 0.9514], ["Se", "4i", 0.2462, 0, 0.214], ["S", "4i", 0.0848, 0, 0.8518], ["S", "4i", 0.4188, 0, 0.6548]]}}, "notes_on_the_results": {"notes": ["Through its 4 S, Cu1 shares edges with 1 Cu and 2 Hf, and corners with 4 Cu (Cu–S–Cu 111 to 115°) and 2 Hf. Through its 3 Se and 1 S, Cu2 shares a face with 1 Hf, edges with 2 Cu, and corners with 4 Cu (Cu–Se/S–Cu 92 to 115°) and 7 Hf. Through its 3 Se and 3 S, Hf shares a face with 1 Cu, edges with 2 Cu and 4 Hf, and corners with 9 Cu.", "The formation energy is relative to fcc Cu, hcp Hf, trigonal Se and orthorhombic S₈.", "No moments survive from a start with parallel spins.", "The band gap is indirect, from Γ to the zone-boundary point k = (0, 0, 0.5). The least direct gap lies at the zone-boundary point k = (0, 0, 0.5). Here k is in the reciprocal axes of the conventional cell."]}, "run_times": {"relaxation_and_ground_state": ["The learned potential PET-MAD, first guess at the structure, which DFT may not use (12 atoms): 14 s on 4 vCPUs (Intel Xeon).", "r²SCAN single point, 3 runs (12 atoms): from 24 s (60 k-points) to 47 s (160 k-points) on 4 vCPUs (AMD EPYC), summing to 1.8 min.", "r²SCAN relaxation (12 atoms, 36 k-points, 6 steps): 19 s on 4 vCPUs (AMD EPYC).", "r²SCAN single point with band energies (12 atoms, 135 k-points, bands at 180 k-points): 20 s on 16 vCPUs (AMD EPYC).", "r²SCAN single point with band energies (12 atoms, 135 k-points, bands at 10 k-points): 24 s on 4 vCPUs (AMD EPYC).", "r²SCAN+SOC single point with band energies (12 atoms, 60 k-points, bands at 11 k-points): 17 s on 16 vCPUs (AMD EPYC).", "Together these used 21 vCPU-minutes."]}}